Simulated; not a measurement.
{"formula": "CaO", "space_group": "Fm-3m", "property": "relaxed structure and ground state", "method": {"name": "rVV10", "program": "VASP 6.6.1", "in_general": "The crystal is relaxed with density functional theory in VASP, a plane-wave PAW code, using rVV10, a nonlocal van der Waals functional, with spin. DFT starts from a learned potential's guess (PET-MAD or PET-OMat) where that lies near the starting structure, and from the starting structure too where the guess goes far. A few collinear magnetic orders are tried wherever a moment survives, and the relaxation keeps the starting symmetry unless such an order lowers it. All this is at 0 K, for perfectly ordered crystals, without zero-point energy, spin–orbit coupling or a Hubbard U. VASP gives the energies, forces and stresses, and our own optimiser moves the atoms and the cell, with the stress corrected for the finite cutoff."}, "structure": {"cell": {"a": 4.822}, "sites": [["Ca", "4a", 0, 0, 0], ["O", "4b", 0.5, 0.5, 0.5]], "relaxed_in": "rVV10", "starting_structure": "a measured one from the Crystallography Open Database", "before_relaxation": {"space_group": "Fm-3m", "cell": {"a": 4.811}, "sites": [["Ca", "4a", 0, 0, 0], ["O", "4b", 0.5, 0.5, 0.5]]}}, "values": {"volume_Å3_per_atom": 14.02, "density_g_per_cm3": 3.32, "formation_energy_eV_per_atom": -3.221, "band_gap_eV": 3.59, "least_direct_gap_eV": 3.97, "magnetic_order": "none"}, "measured": ["Measured at 300 K: a = 4.811 Å (Fiquet et al., Physics and Chemistry of Minerals, 1999; COD 9006712). The relaxed volume is 0.7% larger."], "notes_on_the_results": {"notes": ["Relaxed CaO: space group Fm-3m, 2 atoms in the primitive cell, 14.02 Å³ per atom, 3.32 g/cm³", "Neighbours: Ca has 6 O at 2.41 Å [CaO₆ octahedron]. O has 6 Ca at 2.41 Å. The shortest Ca–Ca distance is 3.41 Å.", "Formation energy: −3.221 eV per atom, from fcc Ca (space group Fm-3m) and O₂ molecules.", "Magnetism: no moments survive from a start with parallel spins.", "Band gap (rVV10): 3.59 eV, indirect, from Γ to X. The least direct gap is 3.97 eV, at X."]}, "run_times": {"this_calculation": ["VASP, rVV10 single point, 2 runs (2 atoms): 8 s (9×9×9 k-mesh) and 9 s (6×6×6 k-mesh, spin-polarised, light settings) on 16 vCPUs (AMD EPYC).", "The learned potential PET-OMat, finite-difference Hessian to precondition DFT's relaxation (2 atoms): 12 s on 4 vCPUs (AMD EPYC).", "VASP, rVV10 relaxation (2 atoms, 6×6×6 k-mesh, 3 steps): 13 s on 16 vCPUs (AMD EPYC).", "VASP, rVV10 single point with band energies (2 atoms, 7×7×7 k-mesh, bands at 78 k-points): 11 s on 16 vCPUs (AMD EPYC).", "Together these used 12 vCPU-minutes."]}}